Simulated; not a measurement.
{"formula": "Sr2RhSbO6", "space_group": "P2_1/c", "property": "doping limits", "method": {"name": "r²SCAN supercells of the charged native defects, at one k-point, corrected for their size, and set against HSE06's band edges", "program": "VASP 6.6.1, with our DFT code for the band edges and the permittivity, and pydefect 0.10.1 for the correction", "known_error": "Where two crystals' limits differed by 0.75 eV or more, the one with the lower value had reached the higher measured carrier density in 26 of 26 p-type pairs, mostly against three oxides, and 36 of 47 n-type ones, and in wide gaps the limits can be too hopeful by 0.7 eV or more."}, "notes": ["The limits are from vacancies of Sr, Rh, Sb and O; interstitial Sr, Rh, Sb and O; the antisites O on Sr, O on Rh, O on Sb, Sr on O, Rh on O, Rh on Sr, Sb on O, Sb on Sr, Sb on Rh, Sr on Rh, Sr on Sb and Rh on Sb. Net charges are in brackets, with any spin. With its electrons paired, each is taken at its usual charges, or, if it has none, at growing charges of both signs, up to one that is too great for it, and beyond 4 only as far as its ions' full charges lead. Unpaired electrons are tried where one of those states has a level for them. A listed state needn't be the defect's stable one anywhere in the gap, and at a high charge may include carriers that the host traps beside it. The supercell has 80 atoms, and its images lie 11.2 Å apart. There, at one mean-value k-point, away from Γ, VASP relaxed 154 defect structures with PBEsol, and then, with r²SCAN, each defect's best at each charge that it held. A relaxation stops, often at its first step in the second functional, once it is predicted to gain under 4 meV more in the first or 8 meV in the second, and that gain is counted. One that runs out of steps may have up to 50 meV left. The size correction (after Kumagai and Oba) uses a static permittivity of 14.4 to 15.7 by axis.", "A limit is the Fermi level at which the first of these native defects costs nothing, and says nothing of whether a dopant dissolves or is shallow."], "caution": "The crystal's structure or ground state is in some doubt; see the notes after the results.", "values": {"host_band_gap_eV": 2.03, "p_type_limit_above_valence_band_eV": 0.77, "n_type_limit_below_conduction_band_eV": 0.13, "growth_for_these_limits": "the best for each doping"}, "structure": {"cell": {"a": 5.649, "b": 5.61, "c": 9.743, "beta": 125.35}, "sites": [["Sr", "4e", 0.2438, 0.0292, 0.7491], ["Rh", "2a", 0, 0, 0], ["Sb", "2d", 0.5, 0, 0.5], ["O", "4e", 0.1867, 0.2125, 0.464], ["O", "4e", 0.253, 0.7211, 0.464], ["O", "4e", 0.3238, 0.0086, 0.255]], "relaxed_in": "r²SCAN", "starting_structure": "a calculated one from the Alexandria database"}, "ground_state": {"method": "r²SCAN", "program": "our DFT code", "energy_above_hull_meV_per_atom": 19, "magnetic_order": "none"}, "notes_on_the_results": {"notes": ["Aligned by the mean electrostatic potential, HSE06's valence-band top lies 1.05 eV below r²SCAN's, and its conduction-band bottom 0.19 eV above r²SCAN's, whose gap is 0.79 eV with the supercell's settings. These values leave out spin–orbit coupling, which narrows the ground state's gap by 0.04 eV. The chemical potentials are bounded by the crystal's competing phases, calculated in our DFT code with r²SCAN at 0 K, and by O₂ at 1000 K and 1 bar, with free energies from CODATA and the NIST-JANAF tables. Any lower form of its own formula is ignored. These energies put the crystal 19 meV per atom above its competing phases of other formulas, which is within the functional's error, so it is taken as level with them, which narrows the chemical potentials' range or fixes them.", "p-type limit: 0.77 eV, counted from the valence-band top into the gap. With the Fermi level there, Sb on Rh (2+) costs nothing. This is with chemical potentials, counted from the elements at 0 K, of −4.79 eV for Sr, −0.41 eV for Rh, −3.14 eV for Sb and −1.40 eV for O, in equilibrium with solid SrRh₂O₄ (structure by analogy), solid Sr₆Sb₂O₁₁ (structure by analogy), solid Sr₂Sb₂O₇ from the Materials Project and solid Sr₆Rh₅O₁₅ from the Materials Project. The limit depends on how stable solid SrRh₂O₄ and solid Sr₆Sb₂O₁₁ really are, for which only a predicted structure was used.", "In that growth, with the Fermi level at the valence-band top, the formation energies, in the order in which the donors would pin it, are −1.54 eV for Sb on Rh (2+), 2.41 eV for interstitial Rh (3+), 3.09 eV for Rh on O (3+), 4.34 eV for Sr on O (4+), 2.82 eV for interstitial Rh (2+, spin 1/2), 5.00 eV for Sr on O (3+, spin 1/2), 5.61 eV for interstitial Sb (3+), 3.98 eV for Rh on O (2+, spin 1/2), 4.46 eV for interstitial Sr (2+), 2.26 eV for Rh on Sr (+), 2.31 eV for Sb on Sr (+), 7.27 eV for Sb on O (3+), 6.78 eV for Sr on O (2+), 4.03 eV for interstitial Rh (+), 8.17 eV for Sb on O (2+, spin 1/2), 4.48 eV for Rh on O (+), 7.96 eV for Sr on O (+, spin 1/2) and 9.15 eV for Sb on O (+). Sb on Rh (2+) has 6 O at 1.98 Å, where Rh had 6 O at 2.07 Å.", "n-type limit: 0.13 eV, counted from the conduction-band bottom into the gap. With the Fermi level there, Rh on Sb (2−) costs nothing. By HSE06's edges that is too near the edge to tell whether n-type doping is hindered. This is with chemical potentials, counted from the elements at 0 K, of −4.51 eV for Sr, 0.00 eV for Rh, −2.46 eV for Sb and −1.68 eV for O, in equilibrium with elemental Rh, solid SrRh₂O₄ (structure by analogy), solid Sr₆Sb₂O₁₁ (structure by analogy) and solid Sr₂Sb₂O₇ from the Materials Project. The limit depends on how stable solid SrRh₂O₄ and solid Sr₆Sb₂O₁₁ really are, for which only a predicted structure was used.", "In that growth, with the Fermi level at the conduction-band bottom, the formation energies, in the order in which the acceptors would pin it, are −0.25 eV for Rh on Sb (2−), −0.02 eV for Rh on Sb (−, spin 1/2), 0.37 eV for the Rh vacancy (3−), 1.99 eV for the Sb vacancy (5−), 1.81 eV for the Sb vacancy (4−, spin 1/2), 1.71 eV for Sr on Sb (3−), 0.63 eV for Sr on Rh (−), 1.56 eV for the Sr vacancy (2−), 2.01 eV for Sr on Sb (2−, spin 1/2), 5.12 eV for O on Sb (5−), 4.74 eV for O on Sb (4−, spin 1/2), 4.57 eV for O on Rh (3−), 4.77 eV for O on Sb (3−, spin 1), 6.61 eV for O on Sr (4−), 5.71 eV for O on Sr (3−, spin 1/2), 4.75 eV for O on Sr (2−), 5.06 eV for O on Sb (2−, spin 3/2), 5.52 eV for Rh on O (−), 6.52 eV for O on Sr (−, spin 1/2), 8.66 eV for O on Sb (−) and 10.44 eV for Sb on O (−). Where a defect costs more at a greater charge, by these energies it never takes that charge with the Fermi level in the gap. Rh on Sb (2−) has 6 O at 2.05 Å, where Sb had 6 O at 1.99 Å.", "The O vacancy (2+), the O vacancy (+), interstitial Sb (5+), interstitial Sb (4+), O on Sr (2+), O on Sr (+), O on Rh (+), O on Sb (+), Rh on O (5+), Rh on O (4+), Sb on O (5+), Sb on O (4+), Sb on Sr (3+), Sb on Sr (2+) and O on Rh (−) are left out, since each doesn't hold that charge here, and takes electrons from the valence band or from distant atoms. Interstitial O (2−), interstitial O (−), O on Rh (5−), O on Rh (4−), O on Sb (7−), O on Sb (6−), Sr on O (2−), Sr on O (−), Rh on O (3−), Rh on O (2−), Sb on O (3−) and Sb on O (2−) are left out, since each doesn't hold that charge here, and gives electrons to the conduction band or to distant atoms. Whether a defect holds a charge was tested only in PBEsol or r²SCAN, so a state that is left out might be held with the Fermi level between r²SCAN's band edge and HSE06's. Both limits lie beyond r²SCAN's own band edges, so such a state could pin the Fermi level sooner. A hole or an electron in a wide orbital that is made of a band's own states is taken to move with that band's edge from r²SCAN to HSE06. The formation energies above include that change, which is 1.05 eV for O on Sr (−, spin 1/2) and 0.37 eV for Sb on O (−).", "The remaining notes are on the crystal's structure and ground state.", "In our tests on compounds of Rh, Ir, Pd, Pt or Au with oxygen or a halogen, so narrow a gap in r²SCAN was typically 45 to 65% narrower than HSE06's, which may itself be too wide."]}, "run_times": {"this_property": ["Our DFT code, r²SCAN single point (20 atoms, 36 k-points): 11 s on 4 vCPUs (Intel Xeon).", "Our DFT code, HSE06 single point with band energies (20 atoms, 75 k-points, bands at 1 k-point): 3.1 min on 16 vCPUs (Intel Xeon).", "Our DFT code, r²SCAN single point with band energies (20 atoms, 80 k-points, bands at 4 k-points): 16 s on 4 vCPUs (Intel Xeon).", "Our DFT code, r²SCAN DFPT Γ-point phonons, permittivity and Born charges with their ground state (20 atoms, 96 k-points, further k-points of its own for the field's response): 2.6 min on 16 vCPUs (Intel Xeon).", "pydefect, finite-size charge corrections, 195 runs: 2 to 4 s each on 4 vCPUs, summing to 8.0 min.", "Its runs, timed or not, include those on the perfect crystal, and any on an element, but not those behind its hull of competing phases."]}}